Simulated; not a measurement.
{"formula": "AcAgOS", "space_group": "P4/nmm", "property": "Bader charges", "method": {"name": "r²SCAN, with Bader's analysis of the density", "program": "our DFT code", "known_error": "In our tests on over 100 crystals, our DFT code's and VASP's mean charges of an element differed by 0.01 e in the median, and by about 0.3 e at most, in perchlorates, where our DFT code's match a calculation with all the electrons."}, "notes": ["A Bader charge is not an oxidation state: in a salt it's usually smaller, and in an alloy it also counts how the atoms share the space.", "Our own script averages the atoms' charges, and gives any maximum of the density on a bond between two like atoms of a non-metal or metalloid to those atoms.", "The values leave out spin–orbit coupling.", "The remaining notes are on the crystal's structure and ground state.", "r²SCAN puts Cu's and Ag's filled d levels too high, so such a compound's gap is typically 0.6 to 1.1 eV too narrow, and can close."], "values": {"mean_charges_e": {"Ag": 0.31, "Ac": 2.2, "O": -1.44, "S": -1.07}, "mean_basin_volumes_Å3": {"Ag": 18.9, "Ac": 22.6, "O": 13.9, "S": 25.0}}, "structure": {"origin_choice": 2, "cell": {"a": 4.176, "c": 9.219}, "sites": [["Ag", "2a", 0.75, 0.25, 0], ["Ac", "2c", 0.25, 0.25, 0.3587], ["O", "2b", 0.75, 0.25, 0.5], ["S", "2c", 0.25, 0.25, 0.8171]], "relaxed_in": "r²SCAN", "starting_structure": "a calculated one from the Alexandria database"}, "ground_state": {"method": "r²SCAN", "program": "our DFT code", "energy_above_hull_meV_per_atom": 0, "magnetic_order": "none"}, "run_times": {"this_property": ["Our DFT code, r²SCAN single point with Bader charges (8 atoms, 256 k-points): 26 s on 4 vCPUs (Intel Xeon)."]}}